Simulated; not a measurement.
{"material": "amorphous Hf₅₄Zr₃₃Al₁₃ oxide", "family": "amorphous high-κ oxides", "design": {"base": "Hf", "second": "Al", "second_percent": 13, "third": "Zr", "third_percent": 33, "fourth": null, "fourth_percent": 0, "nitrogen": 0}, "nominal_atomic_percent": {"Al": 4.43, "Hf": 18.4, "O": 65.93, "Zr": 11.24}, "method": "One cell of this glass, which learned potentials quenched from the melt and DFT then relaxed. One cell's values scatter about the glass's. Springs kept the hot anions from pairing. So fast a quench leaves more disorder than a real glass has, and the composition may really crystallise or unmix. VASP then calculated the cells in r²SCAN+rVV10 at one k-point, without spin. A cell counts as relaxed if no force is over 0.15 eV/Å. A learned potential proposes how the ions follow a strain or a field, and directions in which it slides are pinned. That can leave one cell's modulus a fifth too high. The moduli are Voigt's averages, an upper bound. Neighbours are counted within 1.32 times the cation's usual distance to its three nearest anions, and their means are over the cations. The mean bond length averages each kind of bond's median. The formation energy is from the elements' crystals and molecules, whose runs had their own cutoff and k-meshes, with no correction. The electrons' responses are plain r²SCAN's. The spectrum is of independent electrons on a finer mesh, with the empty bands raised by HSE06's shift. Tauc's line is fitted where α is 30,000 to 200,000 per cm, and no gap is given where it ends well below the cells' lowest transitions. The index is at 633 nm, from ε∞ in a finite field, with that spectrum's dispersion.", "check_against_measurements": {"summary": "Against measurements on dense films and bulk glasses of oxides and oxynitrides, this method's mean error, and its root-mean-square error in a change, were: density 1% low and 5% (45 cases); Young's modulus 18% low and 21% (29 cases); index 1% high and 3% (34 cases); dielectric constant κ 3% low and 37% (76 cases); Tauc gap 13% low and 23% (31 cases, and 1 with no value). Over amorphous materials of all sorts, they were 1% high and 2% for 50 bond lengths, and 1% high and 13% for 53 coordination numbers. No formation energy or thermal conductivity was compared.", "properties": {"density": {"bar": "met", "least_change_taken_as_resolved": "12%"}, "Young's modulus": {"bar": "missed, with an error in a change of 21% (23% among films), against a bar of 11% and 64% for predicting no change", "least_change_taken_as_resolved": "26%"}, "refractive index": {"bar": "missed, with an error in a change of 4.1% among films, against a bar of 3.5% and 19% for predicting no change", "least_change_taken_as_resolved": "7%"}, "dielectric constant κ": {"bar": "missed, with an error in a change of 37% (45% among films), against a bar of 15% and 90% for predicting no change", "least_change_taken_as_resolved": "57%"}, "Tauc gap": {"bar": "missed, with an error in a change of 23%, against a bar of 9% and 39% for predicting no change", "least_change_taken_as_resolved": "26%"}, "mean bond length": {"bar": "missed, with an error in a change of 2.7% among films, against a bar of 2% and 22% for predicting no change", "least_change_taken_as_resolved": "4%"}, "mean coordination number": {"bar": "missed, with an error in a change of 13% (15% among films), against a bar of 10% and 69% for predicting no change", "least_change_taken_as_resolved": "17%"}}}, "known_limit": "In the comparison with measurements, five of nine films with much La or Zr had a calculated κ of 1.6 to 1.8 times the measured one, though two of LaLuO₃ had a third too little. So a rise in κ that comes from adding either may not be real.", "atoms_in_the_cell": {"Al": 4, "Hf": 18, "O": 64, "Zr": 11}, "density_g_per_cm3": 7.609, "youngs_modulus_gpa": 173.109, "mean_coordination": 6.515, "mean_bond_length_angstrom": 2.102, "formation_energy_ev_per_atom": -3.666, "static_dielectric_constant": 19.619, "refractive_index": 2.093, "tauc_gap_ev": 5.148, "bulk_modulus_gpa": 149.512, "shear_modulus_gpa": 66.222, "electronic_dielectric_constant": 4.251, "hse06_gap_between_levels_at_gamma_ev": 5.085, "failures": [], "structure_from_the_learned_potential": {"cubic_cell_side_angstrom": 10.548, "positions_angstrom": {"Al": [[8.953, 6.47, 6.673], [3.228, 6.16, 3.505], [7.576, 0.429, 10.193], [10.504, 10.304, 3.99]], "Hf": [[7.855, 3.169, 6.822], [5.878, 0.691, 5.217], [2.402, 2.114, 5.818], [5.444, 8.648, 3.226], [1.921, 5.182, 6.653], [9.179, 8.0, 1.249], [10.218, 0.835, 0.863], [7.564, 7.668, 9.06], [2.517, 9.096, 1.438], [5.414, 6.578, 0.675], [4.74, 3.657, 3.133], [2.013, 1.875, 2.569], [0.025, 4.526, 1.919], [0.014, 2.004, 8.325], [8.099, 5.526, 3.935], [5.377, 5.615, 5.756], [3.546, 7.263, 8.719], [8.277, 10.402, 7.248]], "O": [[2.788, 7.931, 3.113], [0.99, 1.183, 4.545], [8.652, 8.275, 7.192], [8.817, 3.796, 3.015], [9.327, 10.1, 5.432], [8.448, 1.874, 0.746], [1.561, 5.685, 2.882], [7.105, 7.417, 3.308], [6.744, 1.407, 7.061], [4.65, 7.28, 4.599], [7.247, 9.693, 8.945], [0.968, 5.401, 0.358], [6.894, 10.08, 3.575], [8.206, 5.918, 8.221], [0.907, 3.488, 6.014], [2.023, 5.846, 8.589], [4.631, 8.44, 1.442], [6.46, 2.014, 9.516], [0.982, 3.62, 8.979], [2.968, 8.868, 7.376], [7.227, 6.518, 5.762], [3.774, 4.826, 4.631], [4.167, 0.74, 9.183], [5.996, 4.008, 7.005], [9.176, 4.598, 0.327], [6.298, 4.619, 4.132], [1.208, 9.122, 4.685], [9.086, 0.78, 9.009], [0.776, 3.35, 3.383], [5.491, 7.436, 9.157], [0.727, 8.101, 1.53], [1.534, 0.984, 7.327], [8.875, 3.451, 8.558], [8.85, 9.899, 0.676], [4.119, 3.201, 9.654], [9.56, 7.347, 9.903], [6.334, 0.438, 1.017], [3.342, 0.498, 1.426], [3.914, 6.291, 6.976], [4.535, 5.661, 2.303], [0.73, 2.618, 1.052], [1.973, 6.678, 5.21], [3.273, 2.409, 4.031], [3.238, 3.521, 7.097], [9.503, 6.895, 4.952], [6.204, 3.07, 1.527], [7.281, 7.567, 0.563], [9.433, 1.778, 6.632], [9.469, 1.084, 3.032], [9.504, 6.271, 2.49], [7.669, 1.996, 4.762], [3.648, 6.075, 10.391], [9.553, 8.861, 3.237], [4.236, 1.222, 6.392], [0.975, 0.63, 9.818], [1.047, 0.019, 2.205], [6.742, 9.595, 6.056], [0.004, 5.832, 7.195], [2.648, 8.752, 9.98], [8.824, 4.371, 5.553], [6.334, 5.112, 10.326], [5.534, 1.777, 3.489], [4.341, 9.863, 4.489], [3.393, 3.17, 1.548]], "Zr": [[9.857, 2.634, 4.571], [3.001, 8.525, 5.351], [2.515, 10.394, 8.726], [4.782, 1.68, 0.505], [10.179, 5.437, 9.226], [7.516, 3.607, 10.396], [0.608, 7.363, 3.578], [8.133, 8.569, 4.846], [2.526, 4.369, 10.182], [4.906, 2.429, 7.938], [7.399, 1.518, 2.615]]}}, "structure_relaxed_by_dft": {"cubic_cell_side_angstrom": 10.529, "positions_angstrom": {"Al": [[8.943, 6.446, 6.647], [3.219, 6.148, 3.507], [7.554, 0.426, 10.176], [10.488, 10.28, 3.969]], "Hf": [[7.834, 3.161, 6.781], [5.854, 0.682, 5.212], [2.403, 2.105, 5.81], [5.434, 8.634, 3.217], [1.928, 5.168, 6.64], [9.153, 7.979, 1.254], [10.189, 0.827, 0.855], [7.56, 7.65, 9.031], [2.509, 9.073, 1.437], [5.408, 6.573, 0.669], [4.726, 3.652, 3.122], [2.002, 1.867, 2.57], [0.018, 4.513, 1.908], [0.008, 2.018, 8.307], [8.077, 5.514, 3.92], [5.365, 5.598, 5.75], [3.533, 7.258, 8.705], [8.267, 10.39, 7.239]], "O": [[2.796, 7.917, 3.108], [1.0, 1.175, 4.528], [8.646, 8.255, 7.171], [8.789, 3.779, 3.001], [9.32, 10.08, 5.42], [8.427, 1.874, 0.751], [1.559, 5.673, 2.876], [7.092, 7.394, 3.288], [6.724, 1.403, 7.051], [4.651, 7.265, 4.594], [7.242, 9.672, 8.924], [0.974, 5.393, 0.362], [6.878, 10.064, 3.584], [8.203, 5.899, 8.2], [0.908, 3.477, 6.003], [2.019, 5.847, 8.574], [4.626, 8.426, 1.429], [6.448, 1.98, 9.512], [0.995, 3.623, 8.954], [2.965, 8.854, 7.362], [7.212, 6.508, 5.752], [3.757, 4.814, 4.636], [4.14, 0.755, 9.175], [5.989, 4.007, 7.003], [9.161, 4.599, 0.314], [6.283, 4.6, 4.134], [1.204, 9.1, 4.66], [9.065, 0.784, 9.004], [0.776, 3.355, 3.384], [5.488, 7.417, 9.134], [0.73, 8.081, 1.524], [1.514, 0.983, 7.305], [8.854, 3.431, 8.529], [8.815, 9.878, 0.681], [4.142, 3.213, 9.644], [9.552, 7.355, 9.875], [6.318, 0.427, 1.027], [3.33, 0.494, 1.446], [3.903, 6.289, 6.96], [4.531, 5.656, 2.306], [0.707, 2.609, 1.057], [1.978, 6.658, 5.189], [3.267, 2.407, 4.023], [3.245, 3.518, 7.086], [9.483, 6.878, 4.932], [6.181, 3.068, 1.533], [7.272, 7.539, 0.556], [9.415, 1.771, 6.617], [9.449, 1.079, 3.036], [9.482, 6.255, 2.476], [7.647, 2.011, 4.778], [3.645, 6.067, 10.371], [9.528, 8.849, 3.223], [4.216, 1.21, 6.386], [0.966, 0.646, 9.794], [1.026, 0.009, 2.201], [6.731, 9.573, 6.053], [0.017, 5.828, 7.166], [2.64, 8.74, 9.963], [8.818, 4.381, 5.541], [6.327, 5.093, 10.32], [5.523, 1.779, 3.497], [4.333, 9.842, 4.481], [3.37, 3.167, 1.541]], "Zr": [[9.846, 2.625, 4.564], [2.998, 8.501, 5.348], [2.496, 10.375, 8.705], [4.773, 1.674, 0.511], [10.184, 5.447, 9.204], [7.514, 3.593, 10.36], [0.602, 7.346, 3.572], [8.117, 8.561, 4.84], [2.539, 4.362, 10.175], [4.899, 2.422, 7.931], [7.386, 1.527, 2.624]]}}, "run_times": ["melt and quench on the learned potential PET-MAD-S 1.6 (with VASP's single points, to correct its pressure), 6 runs (97 to 102 atoms): 4,467 to 7,463 s each on 4 vCPUs (AMD EPYC, Intel Xeon).", "r²SCAN+rVV10 relaxation in VASP, 6 runs (97 to 102 atoms): 217 to 664 s each on 16 vCPUs (AMD EPYC, Intel Xeon).", "r²SCAN response to a field in VASP, 4 runs (97 to 102 atoms): 978 to 1,454 s each on 16 vCPUs (AMD EPYC, Intel Xeon).", "r²SCAN+rVV10 force constants in VASP, 4 runs (97 to 102 atoms): 470 to 568 s each on 16 vCPUs (AMD EPYC, Intel Xeon).", "r²SCAN+rVV10 elastic constants in VASP, 6 runs (97 to 102 atoms): 749 to 1,445 s each on 16 vCPUs (AMD EPYC, Intel Xeon).", "HSE06 levels in VASP, 4 runs (97 to 102 atoms): 145 to 253 s each on 16 vCPUs (AMD EPYC, Intel Xeon).", "r²SCAN optical spectrum in VASP, 4 runs (97 to 102 atoms): 421 to 755 s each on 16 vCPUs (AMD EPYC, Intel Xeon)."]}